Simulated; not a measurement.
{"formula": "Cr9Ru4", "space_group": "R-3m", "property": "altermagnetism and spin splitting", "method": {"name": "r²SCAN", "program": "dft", "known_error": "Its classing of a given order agreed with a second analysis for all 137 antiferromagnets in our tests, so it is as sure as the calculated order and structure."}, "notes": ["The remaining notes are on the crystal's structure and ground state.", "r²SCAN puts the magnetic metals Cr, Fe and Co too low in energy beside many of their compounds, so one that has been made can seem unstable, most of all where that element is among its competing phases.", "r²SCAN can give a metal moments that are too large, or that the real one lacks, and can choose the wrong order."], "caution": "The crystal's structure or ground state is in some doubt; see the notes after the results.", "values": {"is_altermagnet": false, "largest_spin_moment_within_a_sphere_μB": 2.15}, "structure": {"cell": {"a": 4.662, "c": 25.582}, "sites": [["Cr", "3a", 0, 0, 0], ["Cr", "6c", 0, 0, 0.4572], ["Cr", "18h", 0.1656, 0.8344, 0.7425], ["Ru", "6c", 0, 0, 0.1676], ["Ru", "6c", 0, 0, 0.3518]], "relaxed_in": "r²SCAN", "starting_structure": "a calculated one from the Open Quantum Materials Database"}, "ground_state": {"method": "r²SCAN", "program": "dft", "energy_above_hull_meV_per_atom": 278, "magnetic_order": "antiferromagnetic"}, "notes_on_the_results": {"notes": ["In the calculated order, spins are opposed in all of the Cr2–Cr2 pairs at 2.19 Å and in 2/3 of the Cr3–Cr3 pairs at 2.32 Å. An element's sites are numbered as they come in the structure. The real crystal's pattern can be another.", "It isn't an altermagnet, since an inversion takes one spin's atoms to the other's, which makes the two spins' bands the same at every k-point. None of the orders that were searched is one.", "The remaining notes are on the crystal's structure and ground state.", "In its magnetic order, a distortion shifts atoms by up to 0.02 Å, which is averaged out in the structure that is given."]}}